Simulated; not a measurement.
{"formula": "In4CrCl7", "space_group": "C2/m", "property": "orbital make-up of the electronic states", "method": {"name": "r²SCAN+U+rVV10 (U = 1 eV on Cr), with Löwdin's projections of the states", "program": "our DFT code", "known_error": "In our tests on eleven compounds of Cr to Ni, VASP's U, which acts on other orbitals than our DFT code's, gave the d states 1 to 9 points more of the valence edge, in one made the lowest empty state another band's, and moved the d states' centre up by up to 0.4 eV and the anion's p down by up to 0.6 in the five where those were compared, while another choice of orbitals often changes a share by 10 to 60% of itself."}, "notes": ["Our DFT code projects the states on free atoms' orbitals, made orthogonal by Löwdin's method, and our own script averages over energy, so counts and shares are approximate.", "A shell's centre is the mean energy of the middle 80% of its filled states, over all its element's atoms, and its marks are the means around their 10% and 90% points. Its count includes its share of the bonds, so a formally empty shell has one too.", "Energies are from the Fermi level, and states are counted down to −17 eV. A shell may have gaps between its marks, so its centre is a mean and needn't be a level. Weight in a distant band can pull a mark far out, and the centre too.", "The U lowers the filled states of the shell that it acts on and raises the empty ones, so these figures depend on its size.", "Densities of states are of both spins, and are converged to about 5%, except beside narrow peaks and in dips. Those at the Fermi level are averaged over about 0.1 eV, so beside a steep edge they take in its tail.", "The rest of the states lies in shells that aren't named, such as most elements' outer s, or in no orbital, as between the atoms. Most metals' empty p shells aren't projected on, so their neighbours' counts and shares take in part of that weight.", "These states are calculated without spin–orbit coupling, which would split In 5p.", "The remaining notes are on the crystal's structure and ground state.", "r²SCAN+U+rVV10 can choose the wrong magnetic order, or give one to a crystal that really has none."], "caution": "The crystal's structure or ground state is in some doubt; see the notes after the results.", "structure": {"cell": {"a": 19.324, "b": 4.951, "c": 6.829, "beta": 105.74}, "sites": [["In", "4i", 0.3131, 0, 0.7902], ["In", "4i", 0.4234, 0, 0.3712], ["Cr", "2a", 0, 0, 0], ["Cl", "2b", 0, 0.5, 0], ["Cl", "4i", 0.083, 0, 0.3299], ["Cl", "4i", 0.1014, 0, 0.857], ["Cl", "4i", 0.282, 0, 0.3405]], "relaxed_in": "r²SCAN+U+rVV10 (U = 1 eV on Cr)", "starting_structure": "a calculated one from the Alexandria database"}, "values": {"filled_shells": {"In 5s": {"electrons_per_atom": 1.7, "centre_eV": -3.42, "lower_mark_eV": -6.5, "upper_mark_eV": -0.6}, "In 5p": {"electrons_per_atom": 1.0, "centre_eV": null, "lower_mark_eV": null, "upper_mark_eV": -2.1}, "Cr 3d": {"electrons_per_atom": 4.5, "centre_eV": -3.28, "lower_mark_eV": -6.1, "upper_mark_eV": -1.4}, "Cl 3p": {"electrons_per_atom": 5.4, "centre_eV": -4.1, "lower_mark_eV": -5.8, "upper_mark_eV": -2.5}}, "states_at_the_fermi_level_per_eV_per_atom": 0.25, "mean_states_per_eV_per_atom_in_ranges_from_the_fermi_level": {"−1.5 to 0 eV": 0.18, "−0.3 to 0 eV": 0.29, "0 to 0.3 eV": 0.16, "0 to 1.5 eV": 0.11}, "shares_at_the_fermi_level_percent": {"In 5s": 54, "Cl 3p": 31, "Cr 3d": 8, "In 5p": 3, "the rest": 3}, "states_at_the_fermi_level_per_eV_per_atom_of_its_element": {"In 5s": 0.41, "In 5p": 0.023, "Cr 3d": 0.25, "Cl 3p": 0.13}}, "ground_state": {"method": "r²SCAN+U+rVV10", "program": "our DFT code", "energy_above_hull_meV_per_atom": 49, "magnetic_order": "ferromagnetic", "kind_of_order_is_decided_in_this_method": false}, "notes_on_the_results": {"notes": ["Part of In 5p lies far down, among the s bands, which pull its lower mark down to −16.4 eV, and can pull its centre too, which comes out at −6.14 eV, so neither is given as a value.", "Within 1.5 eV of the Fermi level the density of states, per eV and atom and averaged over about 0.1 eV, is highest (0.60) at the lower end of that range. Unaveraged, it is under 0.002, as in a gap or a very light band, from about +1.18 to +1.63 eV.", "The remaining notes are on the crystal's structure and ground state.", "The magnetic order is undecided, since the lowest states are too close to rank with confidence.", "The electrons with a U may settle in several states, and this is the lowest that a search found in this cell.", "The crystal comes out as a metal with its U, which suits insulators: a U favours moments, and an order of charges or orbitals that would open a gap can be missed."]}, "run_times": {"this_property": ["Our DFT code, r²SCAN+U+rVV10 single point with density of states (12 atoms, 384 k-points, 1,960-point k-mesh for the density of states, spin-polarised): 12 min on 16 vCPUs (Intel Xeon)."]}}